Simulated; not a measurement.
{"formula": "Sr(NH3)2Cl2", "space_group": "C2/m", "property": "refractive index and optical absorption", "method": {"name": "r²SCAN+rVV10 by independent particles, moved to HSE06's gap, without excitons, local fields, phonons or spin–orbit coupling", "program": "dft", "known_error": "In our tests on 54 crystals with direct gaps over 1.2 eV, it missed the refractive index measured below the gap by 3% on average, while Abbe numbers were about a quarter too high, and absorption near the edge was often only half the measured."}, "notes": ["Local fields would lower the index and the absorption most for light polarised perpendicular to its chains.", "The onsets rest on HSE06's gap, which is too narrow in such halides, and leave out excitons, which lower a real edge and so take back part of that error. In our tests on five, that gap lay from 1.5 eV under the measured edge of absorption to 0.3 above it.", "The remaining notes are on the crystal's structure and ground state.", "The gap in r²SCAN+rVV10 is typically 20 to 30% too narrow, by our tests."], "structure": {"cell": {"a": 12.945, "b": 4.345, "c": 5.982, "beta": 94.23}, "sites": [["Sr", "2a", 0, 0, 0], ["N", "4i", 0.1386, 0, 0.3475], ["H", "4i", 0.2117, 0, 0.2946], ["H", "8j", 0.1338, 0.1856, 0.4503], ["Cl", "4i", 0.3921, 0, 0.2009]], "relaxed_in": "r²SCAN+rVV10", "starting_structure": "a calculated one from the Alexandria database"}, "values": {"refractive_index_at_long_wavelengths": 1.53, "electronic_permittivity": 2.34, "refractive_index_at_589_nm": 1.55, "refractive_index_at_589_nm_by_polarisation": {"at 45° from a": 1.52, "along b": 1.55, "at 41° from c": 1.57}, "birefringence_at_long_wavelengths": 0.046, "birefringence_at_589_nm": 0.048, "abbe_number": 52, "onset_of_direct_absorption_at_1_per_μm_eV": 6.44, "onset_above_band_gap_eV": 0.05, "onset_of_direct_absorption_at_10_per_μm_eV": 7.43, "direct_absorption_at_589_nm_per_μm": 0, "efficiency_of_an_ideal_solar_cell_0.5_μm_thick_by_direct_absorption_percent": 0.0}, "ground_state": {"method": "r²SCAN+rVV10", "program": "dft", "energy_above_hull_meV_per_atom": 0, "magnetic_order": "none"}, "notes_on_the_results": {"notes": ["Every transition is moved up by 0.99 eV, which makes the least direct gap 6.40 eV, as in HSE06. That is also its band gap, to within 0.02 eV.", "The transition across r²SCAN+rVV10's least direct gap, at Γ, is allowed: its Kane energy 2|p|²/m is 2.27 eV, as a mean over polarisations.", "Some polarisation reaches 1 per μm at 6.40 eV, and at 6.91 eV all of them do, a spread of 0.51 eV. The first polarisation lies at 40° from c and the last along b, 90° apart.", "Up to 13 eV, the mean ε₂, smoothed by 0.1 eV, has peaks of 2.8 at 8.8 eV and 3.0 at 11.1 eV.", "The remaining notes are on the crystal's structure and ground state.", "The crystal's relaxation began in space group P-1 with 11 atoms in the primitive cell, and ended within 0.03 Å of the higher symmetry of space group C2/m."]}, "run_times": {"this_property": ["HSE06 single point with band energies (11 atoms, 40 k-points, bands at 5 k-points): 11 s on 16 vCPUs (Intel Xeon).", "r²SCAN+rVV10 single point with independent-particle optics (11 atoms, 112 k-points, 61 bands, k·p interpolation between the k-points): 33 s on 4 vCPUs (AMD EPYC).", "r²SCAN+rVV10 single point with independent-particle optics (11 atoms, 112 k-points, 1 k-point for the optics, 28 empty bands): 9 s on 16 vCPUs (AMD EPYC).", "Together these used 7.5 vCPU-minutes."]}}